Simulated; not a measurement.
{"formula": "K2PdVS4", "space_group": "Fddd", "property": "relaxed structure and formation energy", "method": {"name": "r²SCAN+rVV10", "program": "dft", "known_error": "On compounds with a large volume per atom in our tests, it missed measured formation enthalpies by 0.06 eV per atom and volumes by 1.7% on average. Its competing phases and elements may have used any of our builds. Put on one zero, their energies agreed within 0.13 meV per atom in nine of ten, but about one magnetic run in fifty ended in another state."}, "notes": ["A learned potential took the relaxation's first steps, and DFT finished it. No distortion of lower symmetry was looked for, except any that an order of spins or orbitals brings, so the crystal may be unstable against one.", "The hull is built from a list of measured and predicted phases of these elements, in the same method. Most of those were relaxed by a learned potential and then loosely by DFT, which in a few left the potential's cell as it was.", "In our tests the cohesive energies of 22 transition metals missed by 0.4 eV per atom on average, and a compound carries its elements' errors in proportion.", "The states at the Fermi level are averaged over about 0.1 eV.", "Our list of phases has no other structure of this formula, so none was compared."], "caution": "Some of these results are doubtful; see the notes after them.", "values": {"formation_energy_eV_per_atom": -1.08, "energy_above_hull_meV_per_atom": 82, "cohesive_energy_eV_per_atom": 4.02, "band_gap_eV": 0.0, "states_at_fermi_level_per_eV_per_atom": 0.54, "unenhanced_sommerfeld_coefficient_mJ_per_K2_per_mol_of_atoms": 1.28, "density_g_per_cm3": 3.13, "volume_Å3_per_atom": 24.13, "magnetic_order": "antiferromagnetic", "kind_of_order_is_decided_in_this_method": false, "net_moment_μB_per_formula_unit": 0.0, "dimensions_of_bonding": 3, "is_polar": false, "nearest_neighbours_Å": {"V–S": 2.18, "Pd–S": 2.36, "K–S": 3.26}, "neighbours": {"K": "8 S at 3.26 to 3.50 Å", "Pd": "4 S at 2.36 Å and 2 V at 2.78 Å [PdS₄ tetrahedron, angles 99 to 118°]", "V": "4 S at 2.18 Å and 2 Pd at 2.78 Å [VS₄ tetrahedron, angles 106 to 112°]", "S": "1 V at 2.18 Å, 1 Pd at 2.36 Å (V–S–Pd 75°) and 4 K at 3.26 to 3.50 Å"}, "shortest_distances_of_other_pairs_Å": {"K–Pd": 3.83, "K–V": 3.83}, "lowest_mixture_of_other_formulas": [{"formula": "K3VS4", "space_group": "Pnma", "share_of_atoms": 0.667, "formation_energy_eV_per_atom": -1.392, "structure_is_from": "the Materials Project"}, {"formula": "PdS", "space_group": "P4_2/m", "share_of_atoms": 0.201, "formation_energy_eV_per_atom": -0.469, "structure_is_from": "the Materials Project"}, {"formula": "V3S4", "space_group": "C2/m", "share_of_atoms": 0.097, "formation_energy_eV_per_atom": -1.323, "structure_is_from": "the Materials Project"}, {"formula": "Pd16S7", "space_group": "I-43m", "share_of_atoms": 0.035, "formation_energy_eV_per_atom": -0.321, "structure_is_from": "the Materials Project"}], "energy_above_that_mixture_meV_per_atom": 82}, "structure": {"origin_choice": 2, "cell": {"a": 5.564, "b": 12.794, "c": 21.698}, "sites": [["K", "16g", 0.125, 0.125, 0.3024], ["Pd", "8a", 0.125, 0.125, 0.125], ["V", "8b", 0.125, 0.125, 0.625], ["S", "32h", 0.0983, 0.272, 0.8189]], "relaxed_in": "r²SCAN+rVV10", "before_relaxation": {"source": "a calculated one from the Alexandria database", "space_group": "Fddd", "origin_choice": 2, "cell": {"a": 5.629, "b": 13.128, "c": 22.208}, "sites": [["K", "16g", 0.125, 0.125, 0.3029], ["Pd", "8a", 0.125, 0.125, 0.125], ["V", "8b", 0.125, 0.125, 0.625], ["S", "32h", 0.0969, 0.2747, 0.8193]]}}, "notes_on_the_results": {"notes": ["Through its 4 S, Pd shares edges with 2 V. Through its 4 S, V shares edges with 2 Pd. That count leaves out K.", "The formation energy is relative to bcc K, fcc Pd (ferromagnetic in r²SCAN+rVV10, unlike the real metal; the moments lower that metal by about 10 meV per Pd atom), bcc V and orthorhombic S₈.", "The magnetic order is undecided, since the lowest states are too close to rank with confidence. Only some starts reach its moments, and DFT often gives such a metal moments that the real one lacks, so this one's may not be real."]}, "run_times": {"relaxation_and_ground_state": ["The learned potential PET-OMat, first guess at the structure, which DFT may not use (16 atoms): 8 s on 4 vCPUs (Intel Xeon).", "r²SCAN+rVV10 single point (16 atoms, 20 k-points, spin-polarised): 31 s on 4 vCPUs (Intel Xeon).", "r²SCAN+rVV10 single point, 11 runs: from 5 s (16 atoms, 120 k-points, light settings) to 2.6 min (32 atoms, 60 k-points, spin-polarised, light settings) on 16 vCPUs, summing to 10 min.", "r²SCAN+rVV10 relaxation (16 atoms, 160 k-points, spin-polarised, 6 steps): 33 s on 16 vCPUs (Intel Xeon).", "r²SCAN+rVV10 single point with band energies (16 atoms, 320 k-points, bands at 130 k-points, spin-polarised): 94 s on 16 vCPUs (Intel Xeon).", "Together these used 3.4 vCPU-hours."]}}